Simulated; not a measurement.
{"formula": "La4NiPt", "space_group": "P2_1/m", "property": "magnetic ground state among collinear orders", "method": {"name": "r²SCAN", "program": "dft", "known_error": "On metals with no moment on V to Ni or in an f shell in our tests, it told rightly whether a magnet has a net moment or is an antiferromagnet in 4 of 7, gave moments to 7 of 18 that have no magnetic order, and made weak magnets' moments several times too large. Its competing phases and elements may have used any of our builds. Put on one zero, their energies agreed within 0.13 meV per atom in nine of ten, but about one magnetic run in fifty ended in another state."}, "notes": ["The moments are spins alone, and a site's is that within a sphere whose radius is about 0.4 of its atom's shortest bond.", "A label such as La1 counts that element's sites, in the structure's order.", "The values leave out spin–orbit coupling."], "caution": "Some of these results are doubtful; see the notes after them.", "values": {"magnetic_order": "antiferromagnetic", "kind_of_order_is_decided_in_this_method": true, "net_moment_μB_per_formula_unit": 0.0, "site_moments_μB": {"La1": [0.09, -0.09], "La2": [0.09, -0.09], "Ni": [0.02, -0.02], "Pt": [0.01, -0.01]}, "list_of_orders": [{"order": "the ground state's order (spins opposed in none of the La1–La1 pairs at 4.08 Å, none of the La1–La2 pairs at 4.17 Å, all of the La1–La1 pairs at 6.53 Å and all of the La2–La2 pairs at 6.53 Å)", "energy_meV_per_magnetic_atom": -9.1}, {"order": "spins opposed in all of the La1–La1 pairs at 4.08 Å, all of the La1–La2 pairs at 4.17 Å, none of the La1–La1 pairs at 6.53 Å and none of the La2–La2 pairs at 6.53 Å", "energy_meV_per_magnetic_atom": -5.6}, {"order": "parallel spins", "energy_meV_per_magnetic_atom": 0}]}, "structure": {"cell": {"a": 6.557, "b": 7.195, "c": 7.842, "beta": 107.22}, "sites": [["La", "2e", 0.0531, 0.25, 0.3959], ["La", "2e", 0.0606, 0.25, 0.8832], ["La", "4f", 0.4953, 0.0016, 0.2571], ["Ni", "2e", 0.7253, 0.25, 0.5578], ["Pt", "2e", 0.7163, 0.25, 0.0526]], "relaxed_in": "r²SCAN", "starting_structure": "a calculated one from the Alexandria database"}, "ground_state": {"method": "r²SCAN", "program": "dft", "energy_above_hull_meV_per_atom": 36}, "notes_on_the_results": {"notes": ["By their coarse meshes of k-points, the list's energies can be several meV off.", "Spins are parallel out to 4.22 Å, and opposed in all of the La1–La1 pairs at 6.56 Å and in all of the La2–La2 pairs at 6.56 Å. Each spin is spread over several atoms or lies between them. The spin density's absolute value adds up to 1.72 μB per formula unit, and the moments within atomic spheres, without their signs, to 0.23. The state that counts as parallel spins has a net moment of 0.29 μB per formula unit, though part of that state's own spin density is opposed, so that its absolute value adds up to 0.91. DFT often gives a metal weak moments that the real one lacks, so this one's may not be real.", "This is the lowest state found from 24 collinear starts. The list's distances and energies, per magnetic atom, are from rougher runs with fewer k-points, on the structure relaxed from parallel spins. With the two compared states relaxed and with the full k-points, this state lies 14.2 meV per magnetic atom below parallel spins. Most of the moment lies outside the spheres of the atoms that count as magnetic, so these energies aren't couplings between those atoms' spins. The list leaves out the starts that lost their opposed spins, or that were compared only on other k-points, and some higher states. The atoms that count as magnetic here are half of the La."]}}